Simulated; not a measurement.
{"formula": "RbSbBrF3", "space_group": "P-1", "property": "point defect", "of": {"defect": "Sb on Rb's site"}, "method": {"name": "r²SCAN supercell at one k-point, searched from several starting structures in PBEsol, corrected for its size, and set against HSE06's band edges", "program": "VASP 6.6.1, with our DFT code for the band edges and the permittivity, and pydefect 0.10.1 for the correction"}, "notes": ["Charges from +4 to −4 were calculated, in a supercell of 48 atoms whose images lie 9.8 Å apart. There, at one mean-value k-point, away from Γ, VASP relaxed 36 defect structures with PBEsol, and then, with r²SCAN, the best at each charge that the defect held. A relaxation stops, often at its first step in the second functional, once it is predicted to gain under 4 meV more in the first or 8 meV in the second, and that gain is counted. One that runs out of steps may have up to 50 meV left. The size correction (after Kumagai and Oba) uses a static permittivity of 5.6 to 10.1 by axis.", "The band edges are HSE06's, by our DFT code, 4.8 eV apart. Aligned by the mean electrostatic potential, HSE06's valence-band top lies 0.40 eV below r²SCAN's, and its conduction-band bottom 0.19 eV above r²SCAN's, whose gap is 4.18 eV with the supercell's settings. These values leave out spin–orbit coupling, which narrows the ground state's gap by 0.08 eV. Unless it is said below, a deep level stays put while those edges move, so its depth changes by that edge's shift.", "The remaining notes are on the crystal's structure and ground state.", "The gap of a halide in r²SCAN is typically 25 to 35% too narrow, by our tests."], "caution": "Some of these results are doubtful; see the notes after them.", "structure": {"cell": {"a": 4.494, "b": 7.7, "c": 8.97, "alpha": 110.45, "beta": 100.04, "gamma": 104.07}, "sites": [["Rb", "2i", 0.0148, 0.189, 0.3504], ["Sb", "2i", 0.314, 0.6608, 0.2078], ["Br", "2i", 0.437, 0.2675, 0.0714], ["F", "2i", 0.2209, 0.2584, 0.6988], ["F", "2i", 0.305, 0.6232, 0.415], ["F", "2i", 0.3962, 0.9446, 0.3189]], "relaxed_in": "r²SCAN", "starting_structure": "a measured one from the Crystallography Open Database"}, "values": {"stable_charges": null, "transition_levels": null, "formation_energy_with_fermi_level_at_valence_band_top_eV": null, "formation_energy_with_fermi_level_in_mid_gap_eV": null}, "ground_state": {"method": "r²SCAN", "program": "our DFT code", "energy_above_hull_meV_per_atom": 0, "magnetic_order": "none"}, "notes_on_the_results": {"notes": ["The defect's levels aren't settled, since at a charge of +4, −2, −3 and −4 the whole cell rearranged. Started from the same rearrangement, the perfect supercell gains nothing that matters in PBEsol, so the rearrangement is the defect's own, and reaches too far for this cell.", "The study goes on without counting those runs of the defect, so none of the numbers below is settled. That leaves no calculated state at a charge of +4, −3 and −4, though one there may be stable. It may lie far lower, so any formation energy below may be far too high, and any charge beyond those that were calculated is a guess. As the Fermi level rises through the gap, the defect's charge goes from +3 to +2, then +1, then 0, then −1, then −2. (+3/+2) lies 0.04 eV above the valence-band top and 4.74 eV below the conduction-band bottom. (+2/+1) lies 2.06 eV above the valence-band top and 2.71 eV below the conduction-band bottom. (+1/0) lies 2.54 eV above the valence-band top and 2.24 eV below the conduction-band bottom. (0/−1) lies 2.88 eV above the valence-band top and 1.90 eV below the conduction-band bottom. (−1/−2) lies 3.41 eV above the valence-band top and 1.36 eV below the conduction-band bottom. But one of the defect's orbitals is on the border between those that move with their band edge and those that don't, which leaves its level (+3/+2) unsettled.", "At a charge of +3, with one unpaired electron and 78% of the atoms' spin on one Sb and two Br, it has 3 F at 2.33 to 3.11 Å and 3 Br at 2.63 to 2.66 Å, where Rb had 7 F at 2.82 to 3.19 Å and 3 Br at 3.52 to 3.92 Å (of which 4 F are now 3.56 to 3.77 Å away), and lies 0.9 Å off the site. At a charge of +2, it has 3 F at 2.28 to 3.00 Å and 3 Br at 2.62 to 2.70 Å, where Rb had 7 F at 2.82 to 3.19 Å and 3 Br at 3.52 to 3.92 Å (of which 4 F are now 3.50 to 3.83 Å away), and lies 0.9 Å off the site. At a charge of +1, with one unpaired electron and 79% of the atoms' spin on one Sb, it has 4 F at 2.51 to 3.47 Å and 3 Br at 2.65 to 3.52 Å, where Rb had 7 F at 2.82 to 3.19 Å and 3 Br at 3.52 to 3.92 Å (of which 3 F are now 3.56 to 3.77 Å away), and lies 0.8 Å off the site. At a charge of 0, it has 3 Br at 2.66 to 3.12 Å, 1 F at 2.80 Å and 1 Sb at 3.24 Å, where Rb had 7 F at 2.82 to 3.19 Å and 3 Br at 3.52 to 3.92 Å (of which 7 F are now 3.58 to 5.33 Å away), and lies 2.4 Å off the site, and one Br atom has moved 1.4 Å off its site. At a charge of −1, with one unpaired electron and 63% of the atoms' spin on one Sb, it has 3 Br at 2.66 to 3.43 Å and 1 Sb at 3.12 Å, where Rb had 7 F at 2.82 to 3.19 Å and 3 Br at 3.52 to 3.92 Å (of which 7 F are now 3.62 to 5.50 Å away), and lies 2.6 Å off the site, and one Br atom has moved 1.1 Å away from the defect's site.", "Formation energy, not settled: 2.26 eV with the Fermi level in mid-gap (−2.22 eV at the valence-band top and −0.85 eV at the conduction-band bottom), under the conditions of growth that favour the defect most, with chemical potentials, counted from the elements at 0 K, of 0.00 eV for Sb and −3.05 eV for Rb, in equilibrium with Br₂ gas at 1000 K and 1 bar, elemental Sb and solid RbSb₂F₇ from the Materials Project. Under the conditions that favour it least, it costs 0.46 eV more. Where the energy is below zero, the defect would form until it had moved the Fermi level.", "At a charge of 0 the defect can capture a hole from the valence-band top, which frees 2.54 eV. Its luminescence isn't settled, since its levels aren't, so these numbers are only for information. The atoms then rearrange, by 29.3 amu^½ Å in mass-weighted distance, and give 1.13 eV to phonons, so the emission peaks at 1.41 eV. Of that relaxation, 0.20 eV is the correction for the cell's size, mostly for the ions' polarisation beyond it. The motion and its forces are only those within the cell. An atom moves by 1.5 Å or more, so that distance is too long if a like site lies nearer. By the forces that set off that motion, the phonons' mean energy is 22 meV, and so the Huang–Rhys factor is 51. That makes the band 0.37 eV wide at half its height in the cold, and 0.59 eV at 300 K. The two states' parabolas cross 0.44 eV up, which is the classical barrier to capture without light. Any error in HSE06's gap passes into these energies.", "At a charge of +4, −2, −3 and −4 at least one starting structure didn't settle, or rearranged the whole cell, and is left out. That near the valence-band top, and at so high a charge, (+3/+2) may not lie in the gap at all, given the error of the correction for the cell's size.", "These further numbers aren't settled. States at a charge of +4, −2, −3 and −4 aren't counted, since the whole cell rearranged. If they are counted, then by r²SCAN's own states, at +4, +3, +2, +1, 0, −1, −2, −3 and −4, (+4/+2) lies 0.50 eV above the valence-band top, (−1/−2) lies 1.65 eV below the conduction-band bottom, (−2/−4) lies 1.07 eV below the conduction-band bottom and the uncounted state at a charge of −3 misses being stable by 0.88 eV.", "At a charge of 0 and −1 it has moved so far that it is really an interstitial beside a vacancy. Only the nearest neighbours are listed, so longer bonds may be left out."], "on_the_method": {"known_error": "This sort of defect wasn't checked systematically, but donors' levels deeper than 0.1 eV were 0.4 eV from measured ones on average, and anion vacancies' 0.6 eV; formation energies were 0.5 eV off for Schottky and Frenkel pairs, nearly all in halides, and a like calculation of neutral oxygen vacancies was 0.8 eV off."}}, "run_times": {"this_property": ["Our DFT code, r²SCAN single point (12 atoms, 45 k-points): 10 s on 4 vCPUs (Intel Xeon).", "Our DFT code, r²SCAN single point (12 atoms, 168 k-points): 9 s on 16 vCPUs (AMD EPYC).", "Our DFT code, HSE06 single point with band energies (12 atoms, 24 k-points, bands at 5 k-points): 96 s on 16 vCPUs (AMD EPYC).", "Our DFT code, r²SCAN single point with band energies (12 atoms, 84 k-points, bands at 4 k-points): 15 s on 4 vCPUs (Intel Xeon).", "Our DFT code, r²SCAN DFPT Γ-point phonons, permittivity and Born charges with their ground state (12 atoms, 45 k-points, further k-points of its own for the field's response): 31 s on 16 vCPUs (AMD EPYC).", "pydefect, finite-size charge corrections, 41 runs: 1 to 3 s each on 4 vCPUs, summing to 87 s.", "Its runs, timed or not, include those on the perfect crystal, and any on an element, but not those behind its hull of competing phases."]}}